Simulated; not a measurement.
{"formula": "Hf6RuAs2", "space_group": "P-62m", "property": "electric field gradients and quadrupole couplings", "method": {"name": "r²SCAN", "program": "dft", "known_error": "In our tests on 74 crystals, 83 quadrupole couplings of various elements lay typically 10% from the measured ones, and within 25% four times in five, though small ones can be far off."}, "notes": ["The gradients are for atoms at rest. Vzz is the tensor's principal value of largest size. A coupling is the size of eQVzz/h, for the isotope's tabulated quadrupole moment Q (Stone, IAEA, INDC(NDS)-0833, 2021). A site's number counts its element's sites in the structure's order.", "Spin–orbit coupling is left out, which can move the gradients at and beside Hf. In our tests it moved some heavy elements' by next to nothing, and Bi's in Bi₂Se₃ by over half."], "caution": "Some of these results are doubtful; see the notes after them.", "structure": {"cell": {"a": 7.52, "c": 3.532}, "sites": [["Hf", "3f", 0.4101, 0, 0], ["Hf", "3g", 0.7443, 0, 0.5], ["Ru", "1a", 0, 0, 0], ["As", "2d", "1/3", "2/3", 0.5]], "relaxed_in": "r²SCAN", "starting_structure": "a calculated one from the Alexandria database"}, "values": {"sites": {"Hf1": {"Vzz_1e21_V_per_m2": -16.3, "asymmetry": 0.84, "isotope": "177Hf", "quadrupole_coupling_size_MHz": 1330, "highest_NQR_line_MHz": 264}, "Hf2": {"Vzz_1e21_V_per_m2": -14.3, "asymmetry": 0.26, "isotope": "177Hf", "quadrupole_coupling_size_MHz": 1169, "highest_NQR_line_MHz": 249}, "Ru": {"Vzz_1e21_V_per_m2": 18.2, "asymmetry": 0.0, "isotope": "101Ru", "quadrupole_coupling_size_MHz": 202, "highest_NQR_line_MHz": 60.7}, "As": {"Vzz_1e21_V_per_m2": -3.03, "asymmetry": 0.0, "Vzz_axis": "along c", "isotope": "75As", "quadrupole_coupling_size_MHz": 22.8, "highest_NQR_line_MHz": 11.4}}}, "ground_state": {"method": "r²SCAN", "program": "dft", "energy_above_hull_meV_per_atom": 86, "magnetic_order": "none"}, "notes_on_the_results": {"notes": ["By Löwdin's projections, As's p orbital along the axis of Vzz holds 1.28 electrons, and the two across it 1.26 each on average. These counts move charge from anions to cations, so they compare only between sites with like neighbours, and to about 0.03 electron. In our tests an imbalance of under 0.2 electron followed the gradient poorly.", "At Hf1, Hf2 and Ru, a coarser mesh of k-points may change the gradient by up to a quarter, or by 0.04 × 10²¹ V/m² where it is small.", "Where the asymmetry is near 1, Vzz's sign and axis say little."]}, "run_times": {"this_property": ["r²SCAN single point with electric field gradients (9 atoms, 2,783 k-points): 27 s on 16 vCPUs (AMD EPYC).", "r²SCAN single point with electric field gradients (9 atoms, 1,458 k-points): 1.8 min on 4 vCPUs (Intel Xeon).", "r²SCAN single point (9 atoms, 686 k-points): 1.9 min on 4 vCPUs (Intel Xeon).", "Together these used 22 vCPU-minutes."]}}